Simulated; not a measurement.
{"film": "amorphous In–Zn oxide (In:Zn = 1:1)", "defect": "an oxygen vacancy", "method": "Plane-wave PAW DFT in VASP 6.6.1, with the potentials In_d, Ga_d_GW, Zn, O and H, at 450 eV, in a periodic amorphous cell of about 72 metal atoms, made self-consistent at the one k-point (¼, ¼, ¼). Each run begins with a rough one in PBEsol, which in a charged cell gives a BRMIX warning, as it starts from neutral atoms. Every run is a single point at a structure that r²SCAN relaxed in our DFT code, in a cell that a learned potential had quenched. A defect's structure is a minimum from a search about one site. It needn't be the lowest there, nor its charge the stable one. The cell has one defect for about 100 O, and a uniform background cancels any charge. Its O are matched to the perfect film's by the least movement, which also names any vacant site, and a distance from the defect is from the nearest of that site and its H. r²SCAN and LAK are meta-GGAs, and HSE06 is a screened hybrid. A shift is a core electron's binding energy, as XPS sees it, less its element's mean in the perfect cell. An initial-state shift has no hole, and is that of the depth of r²SCAN's 1s level, for the metals too. A shift with the hole comes from the cost in total energy of taking an electron from one atom's O 1s, In 3d, Ga 2p or Zn 2p shell and out of the cell, while the valence electrons relax, without spin, and the atoms and the other core electrons are held. That cost less the 1s level's depth is set against its mean over eight O, or two atoms of that metal, drawn at random from the perfect cell, and the difference is added to the initial-state shift. A defect's cell is aligned with the perfect one on the levels of the half of the atoms that lie furthest from the defect. The atoms described are any hydroxyl's O, the nearest metal to any H on metal and, where electrons are trapped, the nearby metal or pair of metals whose spheres gain most s electrons in r²SCAN. Beside an H, those must also match the metals that hold the electrons in our DFT code. If that leaves no O or no metal, the most changed one is added, which is that within 4 Å whose 1s level the defect moves most, up or down. In, Ga and Zn count as bonded to O within 2.65, 2.35 and 2.5 Å, and to H within 2.45, 2.2 and 2.25, and H to O within 1.3.", "film's_making": "The film is modelled by 7 cubic, periodic and stoichiometric cells of 162 atoms, with no surface and no hydrogen of their own. A learned potential cooled each from a melt, at 10 K/ps from 1,900 to 700 K, at no pressure. 5 more of this film's cells were dropped for beginning to crystallise. r²SCAN relaxed the cells to zero pressure, though a cube keeps a shear stress of about 1 GPa, and aged them: it put a vacancy (neutral, and +2) or a proton at each O, or a hydride beside each metal atom, relaxed, undid that and relaxed again, and kept any form that was over 0.04 eV lower with no O–O or metal–metal bond. A wider search can still find lower ones. A sputtered or ALD film isn't made so, and its structure may differ.", "known_errors": "An initial-state shift can have the wrong sign beside a defect: in our first 450 or so defects, r²SCAN's hole added 0.4 to 1.0 eV at a hydroxyl, and took 0.3 to 1.0 eV from a metal with trapped electrons, 0.2 ± 0.1 from a hydride's metal and 0.1 ± 0.2 from an O beside a vacancy. Beside a charged defect that was alone, with no free carriers, the shifts would be roughly 0.2 eV higher for each positive charge and lower for each negative one, which can be 100% of them, and that isn't added. The few drawn atoms leave the zero of the shifts with a hole unsure by about 0.04 eV, or 8% of a shift of 0.5 eV. In five defects' cells, a cutoff of 600 eV or four k-points moved r²SCAN's shifts by at most 0.01 eV, or 2% of their mean size. Between gases, such shifts were within about 5% of those of PySCF with all electrons, though each metal had only two or three gases. No larger cell was tried, and no second code has repeated a film.", "lab_check": "Against hydroxyls' measured O 1s shifts in eight crystalline hydroxides and oxyhydroxides, r²SCAN's were 14% (0.16 eV) off on average, mostly too small, which passes our bar of 25%. LAK's and HSE06's were 12% off. In amorphous InGaZnO₄, ZnGa₂O₄ and ZnAl₂O₄, seven separations of O 1s from a metal's line, less the same in that metal's own oxide, were 92% (0.23 eV) off in r²SCAN, which misses that bar, though the sources themselves scatter by 0.1 to 0.3 eV. The shifts of metal–metal bonds in GaSe and InSe had the right sign and were 33% too small, but are too few for a test. No shift at a vacancy or a hydride was checked.", "series": "XPS shifts: oxygen vacancies in amorphous In–Zn oxide (In:Zn = 1:1)", "cell": {"name": "cell 3, site 90", "atoms_with_no_defect": "In36 Zn36 O90", "side_Å": 12.68, "film's_density_g/cm³": 6.32}, "charge": "0", "metals_about_the_vacant_site_in_the_perfect_film": "InZn3", "atoms_within_4_Å_of_the_defect_or_described_below,_by_their_numbers_in_this_cell,_xyz_in_Å": "the vacant site: 0.00 0.00 0.00; In 34: 1.35 -0.57 0.20; Zn 64: -0.98 0.67 1.22; O 113: -1.13 0.64 -1.88; Zn 69: -0.29 2.20 -0.91; Zn 66: -1.63 -1.16 -1.41; O 86: 0.06 2.35 1.08; O 104: 2.01 0.11 -2.02; O 142: -2.88 0.78 0.56; O 112: 2.82 1.13 0.52; O 101: -0.25 -2.04 -2.54; O 88: -0.31 -3.21 0.69; O 81: 2.19 -2.38 -0.73; O 130: -0.92 0.47 3.17; O 143: 1.95 -1.40 2.32; In 20: 0.32 0.22 -3.38; O 129: -2.90 -1.98 -0.25; Zn 59: 1.99 2.36 1.76; Zn 46: 1.07 0.07 3.51; O 106: 1.29 3.18 -1.53; In 32: 0.50 -3.51 -1.36; Zn 43: -3.28 1.62 -1.22; In 31: -2.22 -2.84 1.50; O 146: -2.03 3.07 -1.39; In 14: 3.09 1.96 -1.48", "about_this_form": ["In r²SCAN this form's highest filled level lies 0.3 to 0.7 eV under the conduction edge. "], "atoms": [{"line": "O 1s of atom 113", "is": "the most changed O within 4 Å", "neighbours_(and_how_many_O_each_metal_has)": "Zn at 1.92 Å (4 O), Zn at 2.02 Å (4 O), In at 2.13 Å (6 O), Zn at 2.45 Å (5 O)", "from_the_defect_Å": 2.28, "in_the_perfect_film": "Zn at 1.95 Å (4 O), Zn at 1.97 Å (5 O), Zn at 2.16 Å (5 O), In at 2.17 Å (6 O)", "moved_from_there_Å": 0.62, "initial-state_shift_in_r²SCAN_eV": -0.18, "of_which_the_change_from_the_perfect_film_eV": 0.46, "shift_with_the_hole_eV": {"r²SCAN": -0.44, "LAK": -0.5, "HSE06": -0.48}}, {"line": "In 3d of atom 34", "is": "a metal with a share of the trapped electrons", "neighbours": "O at 2.21, 2.27, 2.36 and 2.41 Å; nearest metal Zn at 2.82 Å", "from_the_defect_Å": 1.48, "in_the_perfect_film": "O at 2.14, 2.15, 2.20, 2.20, 2.30 and 2.32 Å; nearest metal Zn at 3.13 Å", "moved_from_there_Å": 0.66, "s_electrons_gained_in_r²SCAN": 0.21, "initial-state_shift_in_r²SCAN_eV": 0.51, "of_which_the_change_from_the_perfect_film_eV": 0.45, "shift_with_the_hole_eV": {"r²SCAN": -0.13, "LAK": -0.15, "HSE06": -0.22}}], "other_atoms_within_4_Å": {"columns": "the atom (and its neighbours), its distance from the defect in Å, its initial-state shift in r²SCAN, and the change in that from the perfect film, in eV", "rows": ["Zn 64 (3 O, was 4 O) 1.70 0.72 0.74", "Zn 69 (4 O) 2.40 0.29 0.10", "Zn 66 (4 O) 2.45 0.26 0.51", "O 86 (InZn3) 2.59 -0.12 0.27", "O 104 (In3Zn) 2.85 0.16 -0.14", "O 142 (InZn3) 3.03 0.24 0.19", "O 112 (In3Zn) 3.08 0.43 0.07", "O 101 (In3Zn) 3.27 -0.12 -0.05", "O 88 (In4) 3.30 -0.11 0.05", "O 81 (In3Zn) 3.32 0.39 0.07", "O 130 (Zn4) 3.34 0.32 0.00", "O 143 (In3Zn) 3.34 0.37 -0.17", "In 20 (6 O) 3.40 -0.13 -0.19", "O 129 (In2Zn2) 3.53 0.09 0.07", "Zn 59 (4 O) 3.55 0.22 0.13", "Zn 46 (4 O) 3.67 0.11 0.05", "O 106 (In2Zn2) 3.76 0.03 -0.06", "In 32 (5 O) 3.80 -0.15 0.04", "Zn 43 (5 O) 3.86 0.06 0.33", "In 31 (5 O) 3.91 -0.24 0.00", "O 146 (Zn4) 3.94 -0.11 0.08", "In 14 (6 O) 3.95 0.09 0.00"]}, "initial-state_shifts_in_r²SCAN_of_the_cell's_89_O": {"mean_change_from_the_perfect_film_of_the_13_within_4_Å_eV": 0.07, "greatest_eV": {"here": 0.75, "at_the_same_sites_in_the_perfect_film": 0.83}, "number_over_+0.8_eV": {"here": 0, "at_the_same_sites_in_the_perfect_film": 1}}, "mean_seconds_for_one_hole_on_16_vCPUs,_with_the_last_two_starting_from_r²SCAN's_orbitals": {"the start in PBEsol": 344, "r²SCAN": 574, "LAK": 562, "HSE06": 3025}, "run_times": ["r²SCAN ground state, with core levels and field gradients, in VASP, 2 runs (161 to 162 atoms): 647 to 693 s each on 16 vCPUs (AMD EPYC, Intel Xeon).", "single points with a core hole in r²SCAN, then LAK, then HSE06, in VASP, 2 runs (161 atoms): 4,411 to 4,601 s each on 16 vCPUs (AMD EPYC).", "LAK ground state, with core levels and field gradients, in VASP (161 atoms): 778 s on 16 vCPUs (Intel Xeon).", "HSE06 ground state, with core levels and field gradients, in VASP (161 atoms): 3,423 s on 16 vCPUs (AMD EPYC)."]}